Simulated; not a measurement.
{"formula": "Ba2MgPd2", "space_group": "R-3m", "property": "relaxed structure and formation energy", "method": {"name": "r²SCAN+rVV10", "program": "dft", "known_error": "On layered crystals in our tests, it missed measured formation enthalpies by 0.08 eV per atom and volumes by 1.9% on average. Its competing phases and elements may have used any of our builds. Put on one zero, their energies agreed within 0.13 meV per atom in nine of ten, but about one magnetic run in fifty ended in another state."}, "notes": ["A learned potential took the relaxation's first steps, and DFT finished it. No distortion of lower symmetry was looked for, except any that an order of spins or orbitals brings, so the crystal may be unstable against one.", "The hull is built from a list of measured and predicted phases of these elements, in the same method. Most of those were relaxed by a learned potential and then loosely by DFT, which in a few left the potential's cell as it was.", "In our tests the cohesive energies of 22 transition metals missed by 0.4 eV per atom on average, and a compound carries its elements' errors in proportion.", "The states at the Fermi level are averaged over about 0.1 eV."], "values": {"formation_energy_eV_per_atom": -0.478, "energy_above_hull_meV_per_atom": 49, "cohesive_energy_eV_per_atom": 3.51, "band_gap_eV": 0.0, "states_at_fermi_level_per_eV_per_atom": 0.47, "unenhanced_sommerfeld_coefficient_mJ_per_K2_per_mol_of_atoms": 1.1, "density_g_per_cm3": 4.86, "volume_Å3_per_atom": 34.99, "magnetic_order": "none", "dimensions_of_bonding": 2, "is_polar": false, "nearest_neighbours_Å": {"Mg–Pd": 2.69, "Ba–Pd": 3.26}, "neighbours": {"Ba": "4 Pd (3 at 3.26 and 1 at 3.28 Å)", "Mg": "6 Pd at 2.69 Å", "Pd": "3 Mg at 2.69 Å, 3 Pd at 2.93 Å and 4 Ba (3 at 3.26 and 1 at 3.28 Å)"}, "shortest_distances_of_other_pairs_Å": {"Ba–Mg": 3.7}, "lowest_mixture_of_other_formulas": [{"formula": "Ba2Pd", "space_group": "R3m", "share_of_atoms": 0.6, "formation_energy_eV_per_atom": -0.415, "structure_is_from": "OQMD"}, {"formula": "MgPd", "space_group": "Pm-3m", "share_of_atoms": 0.4, "formation_energy_eV_per_atom": -0.696, "structure_is_from": "the Materials Project"}], "energy_above_that_mixture_meV_per_atom": 49}, "structure": {"cell": {"a": 4.525, "c": 29.6}, "sites": [["Ba", "6c", 0, 0, 0.4218], ["Mg", "3a", 0, 0, 0], ["Pd", "6c", 0, 0, 0.311]], "relaxed_in": "r²SCAN+rVV10", "before_relaxation": {"source": "a calculated one from the Alexandria database", "space_group": "R-3m", "cell": {"a": 4.584, "c": 29.938}, "sites": [["Ba", "6c", 0, 0, 0.4215], ["Mg", "3a", 0, 0, 0], ["Pd", "6c", 0, 0, 0.3107]]}}, "notes_on_the_results": {"notes": ["The strongest bonds, judged by their lengths, form layers, and the shortest contact between those is Ba–Ba at 4.63 Å.", "The formation energy is relative to bcc Ba, hcp Mg and fcc Pd (ferromagnetic in r²SCAN+rVV10, unlike the real metal; the moments lower that metal by about 10 meV per Pd atom).", "Another structure of this formula, one built by analogy with a form of Ca₂MgPd₂, in space group Immm, lies 7 meV per atom above the crystal.", "No lower state came from starting with parallel spins."]}, "run_times": {"relaxation_and_ground_state": ["The learned potential PET-MAD, first guess at the structure, which DFT may not use (5 atoms): 13 s on 4 vCPUs (AMD EPYC).", "r²SCAN+rVV10 single point, 4 runs (5 atoms): from 7 s (50 k-points, spin-polarised) to 10 s (242 k-points, spin-polarised, light settings) on 4 vCPUs, summing to 34 s.", "r²SCAN+rVV10 relaxation, 2 runs (5 atoms): 6 s (256 k-points, 7 steps) and 10 s (578 k-points, 5 steps) on 16 vCPUs (AMD EPYC).", "r²SCAN+rVV10 single point with band energies (5 atoms, 338 k-points, bands at 156 k-points): 6 s on 16 vCPUs (AMD EPYC).", "Together these used 9.0 vCPU-minutes."]}}